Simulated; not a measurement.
{"formula": "CuAuAl2O4", "space_group": "P-6m2", "property": "Seebeck coefficient against doping and temperature", "of": {"carriers": "electrons"}, "method": {"name": "Boltzmann equation at a constant relaxation time, on HSE06's bands with spin–orbit coupling, as our own script fitted them to its levels and r²SCAN's", "program": "The DFT code and BoltzTraP2 26.3.1", "known_error": "In our only tests with gaps over 1 eV in r²SCAN, on three oxides and TiCoSb, whose gaps reach 2.2 eV, it fell short of all 14 measured coefficients, typically by a third. Our checks add no k-points between the lines that a note describes, so a value can occasionally be off by several times what they show, above all where many bands cross near an edge, as in a supercell."}, "notes": ["Each mass is that of one parabolic band with as many electrons and the same conductivity or Seebeck coefficient.", "The values without an axis are for grains of all orientations side by side.", "While one sign of carrier conducts, the coefficient depends on how the relaxation time changes with energy, and not on its length. The second set of values has scattering in proportion to the density of states, which in doped crystals missed measurements by more, nearly always falling short, and sometimes had the wrong sign.", "Doping only moves the Fermi level in the static crystal's bands, which is crude at 10²¹ per cm³. Phonon drag and polarons are left out, and whether the crystal can be so doped or so heated isn't calculated.", "The remaining notes are on the crystal's structure and ground state.", "r²SCAN binds monovalent Cu in oxides too weakly against divalent Cu and the metal, by about 0.1 eV for each Cu atom in our test against measurement. So it makes Cu₂O unstable against CuO and Cu, though the real one is stable.", "r²SCAN puts Cu's and Ag's filled d levels too high, so such a compound's gap is typically 0.8 to 1.5 eV too narrow, and can close."], "structure": {"cell": {"a": 2.875, "c": 11.766}, "sites": [["Cu", "1a", 0, 0, 0], ["Au", "1d", "1/3", "2/3", 0.5], ["Al", "2i", "2/3", "1/3", 0.2394], ["O", "2g", 0, 0, 0.158], ["O", "2h", "1/3", "2/3", 0.3198]], "relaxed_in": "r²SCAN", "starting_structure": "a calculated one from the Open Quantum Materials Database"}, "values": {"net_doping_per_cm3": [1e+18, 1e+19, 1e+20, 1e+21], "seebeck_coefficient_microvolt_per_K": {"300 K": [-480, -285, -116, -46], "600 K": [-578, -381, -196, -91], "900 K": [-651, -453, -264, -129]}, "seebeck_coefficient_with_scattering_by_density_of_states_microvolt_per_K": {"300 K": [-429, -236, -76, 17], "600 K": [-516, -320, -135, 2], "900 K": [-570, -372, -181, -25]}, "seebeck_coefficient_by_axis_microvolt_per_K": {"a": {"300 K": [-478, -283, -113, -75], "600 K": [-581, -385, -203, -138], "900 K": [-680, -484, -299, -182]}, "c": {"300 K": [-482, -287, -118, -28], "600 K": [-576, -379, -192, -54], "900 K": [-632, -434, -242, -79]}}, "conductivity_over_relaxation_time_1e18_per_ohm_m_s": {"300 K": [0.036, 0.36, 3.4, 24], "600 K": [0.033, 0.33, 3.1, 23], "900 K": [0.029, 0.28, 2.7, 21]}, "conductivity_over_relaxation_time_by_axis_1e18_per_ohm_m_s": {"a": {"300 K": [0.02, 0.19, 1.8, 14], "600 K": [0.018, 0.18, 1.7, 15], "900 K": [0.016, 0.16, 1.6, 16]}, "c": {"300 K": [0.069, 0.68, 6.6, 46], "600 K": [0.063, 0.63, 6.1, 40], "900 K": [0.053, 0.53, 5.0, 32]}}, "fermi_level_above_the_conduction_band_bottom_eV": {"300 K": [-0.08, -0.02, 0.08, 0.31], "600 K": [-0.22, -0.1, 0.04, 0.28], "900 K": [-0.38, -0.2, -0.01, 0.25]}, "conductivity_mass_in_electron_masses": {"300 K": [0.78, 0.79, 0.83, 1.2], "600 K": [0.86, 0.86, 0.9, 1.2], "900 K": [0.99, 0.99, 1.0, 1.3]}, "seebeck_mass_in_electron_masses": {"300 K": [0.9, 0.91, 0.93, 1.5], "600 K": [0.96, 0.97, 1.0, 1.6], "900 K": [1.1, 1.1, 1.2, 1.7]}, "highest_power_factor_over_relaxation_time_1e10_W_per_m_K2_s": {"300 K": 5.1, "600 K": 19, "900 K": 35}, "doping_at_that_power_factor_per_cm3": {"300 K": 1e+21, "600 K": 1e+21, "900 K": 1e+21}, "seebeck_coefficient_at_that_power_factor_microvolt_per_K": {"300 K": -46, "600 K": -91, "900 K": -129}, "with_a_coefficient_of_at_least_100_microvolt_per_K": {"highest_power_factor_over_relaxation_time_1e10_W_per_m_K2_s": {"300 K": 4.6, "600 K": 16}, "doping_at_that_power_factor_per_cm3": {"300 K": 7e+19, "600 K": 6e+20}, "seebeck_coefficient_at_that_power_factor_microvolt_per_K": {"300 K": -135, "600 K": -100}}, "gap_of_these_bands_eV": 2.11}, "ground_state": {"method": "r²SCAN", "program": "dft", "energy_above_hull_meV_per_atom": 77, "magnetic_order": "none"}, "notes_on_the_results": {"notes": ["The bands are r²SCAN's, corrected by a fit to HSE06's own levels at 48 k-points. Near the edges the fit misses a point that is left out of it by about 4 meV, on average.", "The bands have a gap of 2.11 eV, against a gap of 1.30 eV in r²SCAN with spin–orbit coupling.", "Within 0.3 eV of their bottom, the conduction bands have minima at Γ (one valley).", "The sums count the calculated bands' states within 1.2 eV of the band edges, with BoltzTraP2's limit on the Fermi function's argument (fd._FD_XMAX) set to 60. For the second set, our script finds the mean squared velocity at each energy in bins of 0.005 meV, on up to eight randomly shifted k-meshes.", "BoltzTraP2 interpolated the bands from 405 k-points that symmetry leaves distinct, and misses further points near the edges by about 1 meV. The crystal's lattice planes lie up to 11.8 Å apart, so each k-point near a band edge was put on a line of 16 across the zone, at right angles to those planes. As a check, the sums were repeated with lines of half as many, and with a Fourier series that is smoother from one line to the next, each time with other random shifts. That changes the given tables of Seebeck coefficients and conductivities by 1% or less, with a coefficient's size taken as at least 86 μV/K and at most 500.", "The highest power factor is sought among the dopings of 10¹⁷ to 10²¹ per cm³ that give the coefficient the carriers' own sign, and leave the Fermi level within 0.5 eV of the gap. At 300, 600 and 900 K it is still rising at one of those limits. At 300 and 600 K its coefficient is under 100 μV/K in size, so the carriers' own conduction of heat would leave a poor thermoelectric."]}, "run_times": {"this_property": ["r²SCAN+SOC single point with band energies, 3 runs (8 atoms, 128 k-points): from 6 s (bands at 63 k-points) to 15 s (bands at 119 k-points) on 16 vCPUs, summing to 28 s.", "r²SCAN+SOC single point with band energies, 2 runs (8 atoms, 128 k-points): 19 s (bands at 16 k-points) and 28 s (bands at 21 k-points) on 4 vCPUs (Intel Xeon).", "Gaussian-process model of a hybrid's correction to the bands, 3 runs: 1 to 2 s each on 4 vCPUs (Intel Xeon), summing to 4 s.", "HSE06+SOC single point with band energies, 2 runs (8 atoms, 98 k-points, light settings): 42 s (bands at 18 k-points) and 58 s (bands at 14 k-points) on 16 vCPUs (AMD EPYC).", "r²SCAN+SOC single point with band energies (8 atoms, 128 k-points, bands at 193 k-points): 28 s on 16 vCPUs (Intel Xeon).", "BoltzTraP2, band interpolation and Boltzmann transport, 3 runs (8 atoms, 8 bands): from 20 s (273 irreducible k-points) to 25 s (405 irreducible k-points) on 4 vCPUs (AMD EPYC), summing to 68 s.", "BoltzTraP2, band interpolation and search for valleys (8 atoms, 8 bands, 218 irreducible k-points): 5 s on 4 vCPUs (AMD EPYC).", "Together these used 50 vCPU-minutes."]}}